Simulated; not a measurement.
{"formula": "Sr2Bi2O5", "space_group": "P2_1/m", "property": "orbital make-up of the electronic states", "method": {"name": "r²SCAN, with Löwdin's projections of the states", "program": "our DFT code", "known_error": "In our tests on 61 crystals, our DFT code and VASP agreed within 0.05 eV on a centre and 1 point on a share nine times in ten, but another choice of orbitals often changes a share by 10 to 60% of itself, and typically moves a centre by 0.1 eV, or by 0.3 for an early metal's d and 0.7 for a metal's p."}, "notes": ["Our DFT code projects the states on free atoms' orbitals, made orthogonal by Löwdin's method, and our own script averages over energy, so counts and shares are approximate.", "A shell's centre is the mean energy of the middle 80% of its filled states, over all its element's atoms, and its marks are the means around their 10% and 90% points. Its count includes its share of the bonds, so a formally empty shell has one too.", "What a shell has below the lowest energy that is counted, as in the 2s bands of N, O and F, is left out, so its count can be short.", "Energies are from the valence-band top, and states are counted down to −12 eV, or −17 for Bi 6s. A shell may have gaps between its marks, so its centre is a mean and needn't be a level. Weight in a distant band can pull a mark far out, and the centre too.", "The shares of the highest filled and the lowest empty state are means over any states that are degenerate with them. Those within 0.3 eV can differ, since a flatter band nearby can outweigh that state.", "The rest of the states lies in shells that aren't named, such as most elements' outer s, or in no orbital, as between the atoms. Most metals' empty p shells aren't projected on, so their neighbours' counts and shares take in part of that weight.", "The empty d shell of Sr is projected on for the shares, and not for the counts.", "The d shell of Sr is wide enough to take in part of the neighbours' states, so its weight in the filled states can be too high.", "These states are calculated without spin–orbit coupling, which would split Bi 6p."], "values": {"filled_shells": {"Bi 6s": {"electrons_per_atom": 1.5, "centre_eV": -8.21, "lower_mark_eV": -9.6, "upper_mark_eV": -1.6}, "Bi 6p": {"electrons_per_atom": 1.6, "centre_eV": -2.94, "lower_mark_eV": -4.7, "upper_mark_eV": -1.0}, "O 2p": {"electrons_per_atom": 5.1, "centre_eV": -1.72, "lower_mark_eV": -3.8, "upper_mark_eV": -0.7}}, "shares_within_0.3_eV_of_the_valence_band_top_percent": {"O 2p": 70, "Bi 6p": 13, "Bi 6s": 12, "Sr 4d": 3, "the rest": 2}, "shares_within_0.3_eV_of_the_conduction_band_bottom_percent": {"Bi 6p": 55, "O 2p": 22, "Sr 4d": 5, "Bi 6s": 3, "the rest": 14}, "shares_of_the_highest_filled_state_percent": {"O 2p": 66, "Bi 6s": 16, "Bi 6p": 14, "Sr 4d": 1, "the rest": 2}, "shares_of_the_lowest_empty_state_percent": {"Bi 6p": 57, "O 2p": 20, "Sr 4d": 6, "Bi 6s": 3, "the rest": 14}}, "structure": {"cell": {"a": 7.433, "b": 6.186, "c": 7.666, "beta": 104.49}, "sites": [["Sr", "2e", 0.1058, 0.25, 0.1495], ["Sr", "2e", 0.1325, 0.25, 0.6579], ["Bi", "2e", 0.617, 0.25, 0.0364], ["Bi", "2e", 0.6333, 0.25, 0.5256], ["O", "2e", 0.5162, 0.25, 0.7518], ["O", "4f", 0.1719, 0.5106, 0.4091], ["O", "4f", 0.1865, 0.5106, 0.9276]], "relaxed_in": "r²SCAN", "starting_structure": "a calculated one from the Materials Project"}, "ground_state": {"method": "r²SCAN", "program": "our DFT code", "energy_above_hull_meV_per_atom": 0, "magnetic_order": "none"}, "notes_on_the_results": {"notes": ["The remaining notes are on the crystal's structure and ground state.", "Without spin–orbit coupling, a wide gap in r²SCAN of an oxide of Bi is typically within about 10% of the measured edge of absorption."]}, "run_times": {"this_property": ["Our DFT code, r²SCAN single point with density of states, 2 runs (18 atoms, 4×4×4 k-mesh, 576-point k-mesh for the density of states): 38 to 48 s each on 16 vCPUs (AMD EPYC).", "Of these, the runs added for the analysis of the shells (methods run: r²SCAN) used 10 vCPU-minutes.", "Of these, the runs added for the analysis of the band edges (methods run: r²SCAN) used 13 vCPU-minutes.", "A calculation may also rest on runs that weren't added for it."]}}